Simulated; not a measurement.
{"formula": "BaCuP2", "space_group": "P2/m", "property": "band gap", "method": {"name": "HSE06, without phonons or spin–orbit coupling", "program": "dft", "known_error": "In our tests HSE06 closed several narrow gaps, of up to 0.3 eV, and an optical one of 0.75 eV. A zero can also be false where the real crystal has a lower symmetry."}, "values": {"band_gap_eV": 0.0}, "structure": {"cell": {"a": 4.989, "b": 4.113, "c": 9.28, "beta": 99.18}, "sites": [["Ba", "1a", 0, 0, 0], ["Ba", "1h", 0.5, 0.5, 0.5], ["Cu", "2m", 0.393, 0, 0.7771], ["P", "2m", 0.0147, 0, 0.614], ["P", "2n", 0.483, 0.5, 0.8796]], "relaxed_in": "r²SCAN", "starting_structure": "a calculated one from the Alexandria database"}, "ground_state": {"method": "r²SCAN", "program": "dft", "energy_above_hull_meV_per_atom": 103, "band_gap_eV": 0.0, "magnetic_order": "none"}, "run_times": {"this_property": ["HSE06 single point with band energies (8 atoms, 105 k-points, bands at 6 k-points): 31 s on 16 vCPUs (AMD EPYC)."]}}